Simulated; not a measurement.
{"material": "amorphous Si₃N₄", "defect": "Ti in place of Si", "method": "These results are calculated by density functional theory, in the hybrid HSE06 unless a key names another functional. The film is modelled by 6 periodic cells, with no surface, which were chosen from 32 for a low energy, a wide gap and few dangling bonds. First learned NEP potentials quenched them from the melt at about 20 K/ps and a chosen density, with springs against gas molecules, and the learned PET-MAD-S 1.6 annealed those. r²SCAN then aged each by keeping whichever of over 100 local disturbances lowered it, and r²SCAN+rVV10 relaxed it to zero stress. Plain r²SCAN then relaxed its atoms once more. Each site is a random Si atom of a cell. The film only relaxes about the defect, and isn't melted or annealed with it, so an impurity that was there during growth may be bonded otherwise. Our plane-wave PAW DFT code relaxed each charge at fixed volume and spin, first in r²SCAN (500 eV) from distorted starts and from the neighbouring charges' structures, and then in HSE06 (450 eV) from the best of those, at Γ. Spin–orbit coupling and zero-point motion are left out. Charged cells have Kumagai and Oba's correction, and vertical levels that of Gake et al., both in our own code, with the film's dielectric constants from perturbation theory in r²SCAN, at Γ in one to three of its cells.", "known_error": "In our tests, mostly on vacancies, H and main-group guests in oxides and nitrides, a site's thermodynamic level in HSE06 moved by 0.05 eV in VASP at the same structures (root mean square), by 0.2 in a cell four times as large, and by 0.2 with 60% more starts, which moved a mean of six sites by 0.1. Most hardly moved, and a few by 1 eV or more. Those starts moved HSE06's vertical levels by 0.4 eV, and formation energies in both HSE06 and r²SCAN by 0.2, apart from two sites in Si₃N₄. Where we compared them, HSE06's gaps of such cells lay from about 1.5 eV under measured ones (SiO₂ and AlN) to about 1 over (Nb₂O₅), so whether a level near an edge is in a real film's gap isn't settled.", "check_against_measurements": "We found no measured level of an identified defect in an amorphous nitride. In HSE06, eleven vertical levels in amorphous oxides were 0.9 eV from measured absorption, photoemission and detrapping energies (root mean square), which misses our bar of 0.6, though an absorption also has the attraction that these leave out. The error in a change was 1.2 eV, against 2.1 for predicting none. HSE06's thermodynamic levels in two silicate glasses failed against redox potentials in melts: under 80% of pairs were in order, and changes were worse than predicting none. A melt compensates each charge and these cells don't, and the errors follow the defect's charge, by about 1 eV for each unit.", "definitions": "A level is the Fermi level at which two relaxed charges are equal in energy, whatever barrier lies between them. A vertical level keeps the atoms of its first charge, and has no attraction between electron and hole. Each method's edges are its own highest filled and lowest empty levels of the same cell with nothing added. They can be tail states, and they and the film's own traps can lie on the miscoordinated atoms that a fast quench leaves. U is the level at which a charge gains an electron less that at which it loses one. It is given only at sites where every carrier is on or beside the defect, and the spin on the Ti changes in both steps with no bond between anions made or broken, so its mean needn't be the difference of the mean levels. A carrier counts as spread if under about half of it lies in a sphere of 15 atoms' volume. So small a cell can't hold a shallow, hydrogen-like state. A state with no unpaired electron is spin-restricted. Each method has its own state of each charge, which is the lowest that it found, except that one with a spread carrier has to be 0.7 eV lower to count, and one with a carrier trapped elsewhere 0.5 eV. Charges that weren't tried can be lower, as the film itself can trap further carriers. A bond is any contact within 0.45 Å of the covalent radii's sum that no third atom bridges at over 80°. Formation energies have the Fermi level at the method's own valence edge, and exchange atoms with ω-Ti and Si. They leave out what the glass itself gained, where undoing the defect shows a gain. If the Ti held all the change, its formal valence would be the charge plus 4. An atom's spin or share is that in its Voronoi cell.", "charges_tried": ["+1", "0", "−1", "−2"], "site": "6 of 6", "place_angstrom": [3.76, 9.37, 2.68], "bonds_of_the_Si_that_was_there_in_r2scan": "N at 1.67, N at 1.70, N at 1.77, N at 1.78 Å", "the_host_cells_atoms_by_number_of_bonds_in_r2scan": {"N": {"2": 1, "3": 60, "4": 3}, "Si": {"4": 46, "5": 2}}, "structure_before_relaxing_made_from_the_r2scan_host": {"lattice_angstrom": [[10.866, -0.088, 0.295], [-0.088, 10.494, 0.04], [0.295, 0.04, 10.724]], "positions_angstrom": {"N1": [0.56, 8.47, 8.02], "N2": [6.77, 1.31, 4.65], "N3": [5.46, 4.02, 6.15], "N4": [11.08, 0.32, 6.67], "N5": [6.6, 5.44, 7.87], "N6": [0.58, 2.93, 6.94], "N7": [1.44, 10.17, 0.39], "N8": [7.88, 6.0, 10.3], "N9": [8.5, 2.17, 2.71], "N10": [9.16, 0.1, 4.57], "N11": [7.4, 5.54, 5.11], "N12": [8.8, 4.0, 6.97], "N13": [10.14, 1.67, 0.5], "N14": [2.56, 9.46, 6.2], "N15": [0.53, 8.18, 5.36], "N16": [10.78, 8.97, 2.85], "N17": [2.85, 3.93, 5.92], "N18": [7.27, 5.29, 2.46], "N19": [3.77, 9.6, 8.88], "N20": [6.74, 8.08, 8.52], "N21": [9.9, 2.83, 4.82], "N22": [2.49, 5.02, 10.79], "N23": [3.82, 8.86, 0.98], "N24": [2.73, 0.16, 2.77], "N25": [8.17, 10.1, 2.03], "N26": [4.64, 6.51, 2.17], "N27": [5.17, 9.72, 3.69], "N28": [9.37, 2.07, 8.68], "N29": [5.74, 4.02, 1.01], "N30": [5.74, 1.39, 2.04], "N31": [5.2, 10.49, 7.02], "N32": [3.22, 2.82, 1.86], "N33": [2.08, 2.42, 10.16], "N34": [2.97, 1.57, 7.5], "N35": [4.16, 4.04, 8.75], "N36": [0.48, 3.46, 2.01], "N37": [10.99, 0.88, 2.86], "N38": [0.36, 0.39, 8.91], "N39": [8.87, 3.8, 0.54], "N40": [10.94, 6.4, 10.22], "N41": [3.0, 8.14, 3.52], "N42": [2.31, 6.0, 8.01], "N43": [2.71, 6.46, 5.18], "N44": [4.73, 4.79, 3.91], "N45": [5.19, 7.09, 4.96], "N46": [8.89, 6.88, 6.83], "N47": [2.33, 7.55, 10.11], "N48": [9.02, 7.32, 1.6], "N49": [9.65, 6.61, 4.09], "N50": [7.03, 9.1, 5.88], "N51": [7.68, 1.71, 10.8], "N52": [6.64, 2.66, 8.36], "N53": [9.05, 9.47, 7.54], "N54": [0.88, 6.53, 1.98], "N55": [0.31, 5.39, 5.89], "N56": [9.08, 8.6, 9.98], "N57": [6.46, 8.27, 0.68], "N58": [6.57, 10.36, 9.38], "N59": [4.82, 1.87, 10.21], "N60": [4.96, 6.52, 9.99], "N61": [7.26, 7.85, 3.43], "N62": [4.25, 1.96, 4.33], "N63": [1.7, 2.18, 4.42], "N64": [8.2, 1.24, 6.52], "Si65": [0.89, 9.34, 6.56], "Si66": [2.95, 9.13, 10.43], "Si67": [10.32, 6.74, 5.67], "Si68": [1.88, 3.47, 0.88], "Si69": [6.73, 0.32, 6.06], "Si70": [2.07, 5.41, 6.33], "Si71": [5.75, 5.49, 5.22], "Si72": [10.85, 1.45, 8.01], "Si73": [4.27, 3.53, 5.05], "Si74": [6.41, 1.53, 9.67], "Si75": [9.79, 2.87, 1.7], "Si76": [5.62, 3.99, 7.84], "Si77": [1.17, 6.35, 0.41], "Si78": [3.48, 2.45, 9.13], "Si79": [1.11, 10.22, 2.11], "Si80": [9.62, 10.22, 3.07], "Si81": [3.46, 5.54, 9.41], "Si82": [9.39, 6.96, 10.65], "Si83": [1.24, 7.14, 8.8], "Si84": [5.44, 9.52, 8.44], "Si85": [6.53, 6.42, 9.26], "Si86": [8.01, 6.3, 3.68], "Si87": [8.48, 1.75, 4.43], "Si88": [5.54, 5.07, 2.37], "Si89": [2.92, 1.78, 3.28], "Si90": [7.44, 4.7, 0.83], "Si91": [7.69, 8.43, 1.91], "Si92": [6.12, 8.46, 4.52], "Si93": [4.84, 7.47, 0.77], "Si94": [11.19, 2.34, 3.77], "Si95": [7.95, 5.44, 6.74], "Si96": [9.18, 2.37, 10.31], "Si97": [10.43, 7.3, 2.68], "Si98": [4.79, 2.54, 1.08], "Si99": [10.35, 3.78, 6.24], "Si100": [3.87, 6.66, 3.83], "Si101": [8.17, 2.56, 7.61], "Si102": [7.41, 8.99, 9.97], "Si103": [7.93, 8.29, 7.11], "Si104": [7.45, 1.14, 1.7], "Si105": [10.16, 9.35, 8.9], "Si106": [2.25, 8.09, 5.03], "Si107": [3.48, 10.44, 7.3], "Si108": [5.49, 0.96, 3.66], "Si109": [2.04, 2.47, 6.17], "Si110": [0.99, 1.05, 10.33], "Si111": [9.46, 0.06, 6.2], "Ti112": [3.76, 9.37, 2.68]}}, "gap_in_hse06_ev": 3.91, "gap_in_r2scan_ev": 3.02, "levels": [{"charges": "+1/0", "above_valence_edge_in_hse06_ev": 0.21, "below_conduction_edge_in_hse06_ev": 3.7, "above_valence_edge_in_r2scan_ev": -0.28, "notes_on_hse06": ["Here a carrier lies mainly on the film's atoms beyond the defect's first neighbours at charge +1, in a trap that the film has anyway or that the defect made."]}, {"charges": "0/−1", "above_valence_edge_in_hse06_ev": 2.7, "below_conduction_edge_in_hse06_ev": 1.21, "above_valence_edge_in_r2scan_ev": 2.26}, {"charges": "−1/−2", "above_valence_edge_in_hse06_ev": 3.05, "below_conduction_edge_in_hse06_ev": 0.86, "above_valence_edge_in_r2scan_ev": 2.33, "notes_on_hse06": ["Here a carrier lies mainly on the film's atoms beyond the defect's first neighbours at charge −2, in a trap that the film has anyway or that the defect made."]}], "vertical_levels": [{"from_charge": "0", "to_charge": "−1", "above_valence_edge_in_hse06_ev": 3.55, "below_conduction_edge_in_hse06_ev": 0.37}, {"from_charge": "−1", "to_charge": "0", "above_valence_edge_in_hse06_ev": 1.84, "below_conduction_edge_in_hse06_ev": 2.08}], "states_in_hse06": [{"charge": "+1", "unpaired_electrons": 1, "carriers": "some trapped elsewhere in the film", "lowest_of_the_charges_tried_at_fermi_levels": "below 0.21 eV", "formation_energy_in_r2scan_ev": 0.11, "correction_included_in_hse06_ev": 0.33, "bonds_of_the_added_Ti": "N at 1.82, N at 1.83, N at 1.93, N at 1.94 Å", "atoms_with_most_spin": [{"atom": "N54", "spin": 0.77, "from_the_added_atom_angstrom": 4.2, "bonds": "Si at 1.68, Si at 1.70 Å"}], "unpaired_electrons_tried_in_either_method": [1], "starts": {"HSE06": 3, "r²SCAN": 13}, "largest_force_ev_per_angstrom": 0.013, "relaxed_positions_of_atoms_that_moved_over_0.15_angstrom": {"N23": [3.85, 8.83, 0.77], "N27": [5.3, 9.8, 3.9], "Ti112": [3.9, 9.45, 2.6]}}, {"charge": "0", "unpaired_electrons": 0, "lowest_of_the_charges_tried_at_fermi_levels": "above 0.21 eV and below 2.70 eV", "formation_energy_in_r2scan_ev": -0.17, "bonds_of_the_added_Ti": "N at 1.81, N at 1.83, N at 1.93, N at 1.95 Å", "unpaired_electrons_tried_in_either_method": [0], "starts": {"HSE06": 1, "r²SCAN": 7}, "largest_force_ev_per_angstrom": 0.014, "relaxed_positions_of_atoms_that_moved_over_0.15_angstrom": {"N2": [6.8, 1.44, 4.72], "N23": [3.85, 8.82, 0.77], "N27": [5.31, 9.81, 3.9], "Ti112": [3.9, 9.46, 2.59]}}, {"charge": "−1", "unpaired_electrons": 1, "carriers": "on or beside the defect", "lowest_of_the_charges_tried_at_fermi_levels": "above 2.70 eV and below 3.05 eV", "formation_energy_in_r2scan_ev": 2.09, "correction_included_in_hse06_ev": 0.11, "bonds_of_the_added_Ti": "N at 1.91, N at 1.92, N at 2.01, N at 2.02 Å", "atoms_with_most_spin": [{"atom": "Ti112", "spin": 0.8}], "unpaired_electrons_tried_in_either_method": [1], "starts": {"HSE06": 1, "r²SCAN": 10}, "largest_force_ev_per_angstrom": 0.031, "relaxed_positions_of_atoms_that_moved_over_0.15_angstrom": {"N2": [6.8, 1.52, 4.73], "N23": [3.88, 8.85, 0.69], "N27": [5.39, 9.86, 4.05], "Ti112": [4.05, 9.57, 2.56]}}, {"charge": "−2", "unpaired_electrons": 2, "carriers": "some trapped elsewhere in the film", "lowest_of_the_charges_tried_at_fermi_levels": "above 3.05 eV", "formation_energy_in_r2scan_ev": 4.42, "correction_included_in_hse06_ev": 0.54, "bonds_of_the_added_Ti": "N at 1.91, N at 1.94, N at 2.01, N at 2.02, N at 2.74 Å", "atoms_with_most_spin": [{"atom": "Ti112", "spin": 0.81}, {"atom": "Si84", "spin": 0.58, "from_the_added_atom_angstrom": 4.9, "bonds": "N at 1.75, N at 1.77, N at 1.78 Å"}, {"atom": "N20", "spin": 0.12, "from_the_added_atom_angstrom": 5.7, "bonds": "Si at 1.71, Si at 1.72, Si at 1.73 Å"}, {"atom": "N19", "spin": 0.11, "from_the_added_atom_angstrom": 4.5, "bonds": "Si at 1.76, Si at 1.76, Si at 1.77 Å"}], "other_minima": [{"uncorrected_energy_over_this_in_hse06_ev": 0.24, "unpaired_electrons": 0}, {"uncorrected_energy_over_this_in_hse06_ev": 0.82, "unpaired_electrons": 0, "carriers": "on or beside the defect"}, {"uncorrected_energy_over_this_in_hse06_ev": 0.92, "unpaired_electrons": 2, "carriers": "on or beside the defect"}], "unpaired_electrons_tried_in_either_method": [0, 2], "starts": {"HSE06": 5, "r²SCAN": 16}, "largest_force_ev_per_angstrom": 0.033, "relaxed_positions_of_atoms_that_moved_over_0.15_angstrom": {"N2": [6.79, 1.5, 4.77], "N19": [3.52, 9.87, 8.85], "N20": [7.07, 7.85, 8.63], "N23": [3.88, 8.87, 0.66], "N24": [2.62, 0.26, 2.75], "N27": [5.38, 9.84, 4.04], "N31": [5.11, 10.62, 7.03], "N41": [3.07, 8.28, 3.52], "N50": [7.06, 9.09, 6.04], "N64": [8.14, 1.15, 6.68], "Si84": [5.2, 9.5, 8.42], "Si92": [6.21, 8.49, 4.65], "Si107": [3.39, 10.56, 7.24], "Ti112": [4.05, 9.58, 2.53]}}]}